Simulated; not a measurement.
{"film": "amorphous In–Ga–Zn oxide (In:Ga:Zn = 3:1:1)", "defect": "an oxygen vacancy", "method": "Plane-wave PAW DFT in VASP 6.6.1, with the potentials In_d, Ga_d_GW, Zn, O and H, at 450 eV, in a periodic amorphous cell of about 72 metal atoms, made self-consistent at the one k-point (¼, ¼, ¼). Each run begins with a rough one in PBEsol, which in a charged cell gives a BRMIX warning, as it starts from neutral atoms. Every run is a single point at a structure that r²SCAN relaxed in our DFT code, in a cell that a learned potential had quenched. A defect's structure is a minimum from a search about one site. It needn't be the lowest there, nor its charge the stable one. The cell has one defect for about 100 O, and a uniform background cancels any charge. Its O are matched to the perfect film's by the least movement, which also names any vacant site, and a distance from the defect is from the nearest of that site and its H. The O K edge is the absorption of X-rays by one O's 1s electron, in the dipole approximation, as the mean of three polarisations. The cell is made self-consistent, without spin, with a whole 1s electron or half of one taken from that O and from the cell, in the meta-GGA r²SCAN or LAK. With that density held, the empty levels are found at four special k-points. A line's energy is its level, plus the cost in total energy of the whole hole in the same functional, plus one constant for each method, which puts crystalline ZnO's highest peak at 537.6 eV, the median of seven published spectra, which span 1.1 eV. Lines are Gaussians, 1 eV wide at half height, and there are no vibrations or excitations of a second electron. Everything is for 528 to 548 eV. The edge is where the cross-section first reaches 0.25 Mb, the mean energy is weighted by it, and a peak is a maximum that stands out by 3% of the highest. An initial-state shift is the depth of r²SCAN's 1s level with no hole, less the mean in the perfect cell. For that, the levels of the half of the atoms that lie furthest from the defect are aligned with the perfect cell's. The O is the hydroxyl's, or at a vacancy the one within 4 Å whose level the vacancy changes most, up or down. It's compared with the O at the same site of the perfect film. A film's spectrum would be the mean over all its O. The initial-state shifts aren't corrected for the charged defect's periodic images or background. In, Ga and Zn count as bonded to O within 2.65, 2.35 and 2.5 Å, and to H within 2.45, 2.2 and 2.25, and H to O within 1.3.", "film's_making": "The film is modelled by 8 cubic, periodic and stoichiometric cells of 168 atoms, with no surface and no hydrogen of their own. A learned potential cooled each from a melt, at 10 K/ps from 1,900 to 700 K, at no pressure. r²SCAN relaxed the cells to zero pressure, though a cube keeps a shear stress of about 1 GPa, and aged them: it put a vacancy (neutral, and +2) or a proton at each O, or a hydride beside each metal atom, relaxed, undid that and relaxed again, and kept any form that was over 0.04 eV lower with no O–O or metal–metal bond. A wider search can still find lower ones. A sputtered or ALD film isn't made so, and its structure may differ.", "known_errors": "At three sites in r²SCAN with a whole hole, a 3×3×3 mesh in place of the four k-points changed the cross-section by 1% on average, and moved the edge and peaks by at most 0.1 eV, though a faint peak can come or go. No larger cell was tried, and no second code has repeated a spectrum.", "lab_check": "Six measured peaks of crystalline β-Ga₂O₃, In₂O₃ and Mg(OH)₂ were compared with our nearest ones. On the scale that we had fixed beforehand, from the highest peaks of ZnO and MgO, r²SCAN's with a whole hole were 1.0 eV off on average, or 30% of the peaks' spacing, which misses our bar of 15%. That matched different peaks of MgO, so after seeing the spectra we set the scale here on ZnO alone. On it the miss is 0.5 eV (15%) with a whole hole in either functional, which is no fresh test. Half a hole does as well on the oxides, but gives no separate first peak in the hydroxide. The heights weren't checked, and we found no measured spectrum of a film like these or of a defect.", "series": "O K edges: oxygen vacancies in amorphous In–Ga–Zn oxide (In:Ga:Zn = 3:1:1)", "cell": {"name": "cell 8, site 108", "atoms_with_no_defect": "In42 Ga14 Zn14 O98", "side_Å": 12.97, "film's_density_g/cm³": 6.27}, "charge": "+2", "metals_about_the_vacant_site_in_the_perfect_film": "In2Zn2", "atoms_within_4_Å_of_the_defect_or_described_below,_by_their_numbers_in_this_cell,_xyz_in_Å": "the vacant site: 0.00 0.00 0.00; Zn 66: -1.44 0.91 -1.31; O 134: -2.22 -0.13 0.06; In 22: 1.79 -1.13 -0.70; O 72: 0.60 -2.09 0.78; In 38: -1.34 -1.45 1.32; O 129: 0.22 2.26 -1.42; O 154: -0.46 -0.15 -2.69; Zn 65: 2.05 2.14 -0.78; O 117: 2.50 0.46 -1.72; O 108: -0.05 2.15 2.35; O 104: 2.55 2.17 1.06; O 114: 1.87 -0.23 2.99; O 81: 3.41 -1.21 0.75; In 29: 0.53 1.60 -3.43; Zn 56: 0.36 0.90 3.71; O 98: -2.64 0.95 2.64; O 149: 2.07 -2.99 -1.44", "O": "atom 72", "is": "the most changed O within 4 Å", "neighbours_(and_how_many_O_each_metal_has)": "In at 2.12 Å (4 O), In at 2.13 Å (4 O), In at 2.28 Å (6 O), In at 2.40 Å (6 O)", "from_the_defect_Å": 2.31, "in_the_perfect_film": "In at 2.13 Å (5 O), In at 2.13 Å (6 O), In at 2.14 Å (6 O), In at 2.35 Å (5 O)", "moved_from_there_Å": 0.37, "initial-state_shift_in_r²SCAN_eV": 1.04, "of_which_the_change_from_the_perfect_film_eV": 0.93, "absorption_in_the_perfect_film": {"cross-section_in_Mb_at_every_0.5_eV_from_528_eV": {"r²SCAN, whole hole": "0.00 0.00 0.00 0.00 0.00 0.01 0.05 0.14 0.35 0.72 1.11 1.09 0.83 0.66 0.51 0.49 0.56 0.62 0.67 0.76 0.83 0.85 0.82 0.75 0.71 0.66 0.58 0.51 0.44 0.34 0.28 0.26 0.24 0.21 0.20 0.22 0.25 0.28 0.30 0.31 0.33", "r²SCAN, half a hole": "0.00 0.00 0.00 0.00 0.01 0.04 0.10 0.21 0.39 0.73 1.03 1.06 0.95 0.75 0.61 0.62 0.64 0.64 0.72 0.86 0.96 1.00 0.94 0.94 0.96 0.88 0.81 0.72 0.56 0.43 0.37 0.33 0.29 0.24 0.25 0.27 0.29 0.30 0.32 0.35 0.36", "LAK, whole hole": "0.00 0.00 0.00 0.00 0.00 0.01 0.05 0.17 0.39 0.75 1.09 1.03 0.80 0.64 0.49 0.47 0.55 0.60 0.65 0.74 0.79 0.81 0.78 0.73 0.69 0.62 0.56 0.50 0.42 0.33 0.27 0.26 0.24 0.22 0.21 0.22 0.24 0.27 0.29 0.31 0.33"}, "peaks_in_eV_(and_Mb)": {"r²SCAN, whole hole": "533.2 (1.16), 538.5 (0.85)", "r²SCAN, half a hole": "533.3 (1.07), 538.4 (1.00), 539.8 (0.96)", "LAK, whole hole": "533.1 (1.12), 538.5 (0.81)"}, "edge_eV": {"r²SCAN, whole hole": 531.8, "r²SCAN, half a hole": 531.64, "LAK, whole hole": 531.72}, "mean_energy_eV": {"r²SCAN, whole hole": 538.18, "r²SCAN, half a hole": 538.38, "LAK, whole hole": 538.16}}, "absorption_with_the_defect": {"cross-section_in_Mb_at_every_0.5_eV_from_528_eV": {"r²SCAN, whole hole": "0.00 0.00 0.00 0.00 0.01 0.09 0.22 0.33 0.59 0.90 1.10 1.06 0.89 0.63 0.48 0.45 0.51 0.68 0.73 0.67 0.68 0.71 0.67 0.59 0.55 0.53 0.47 0.42 0.37 0.35 0.35 0.32 0.28 0.25 0.23 0.23 0.24 0.26 0.29 0.31 0.31", "r²SCAN, half a hole": "0.00 0.00 0.00 0.00 0.02 0.11 0.27 0.46 0.66 0.94 1.12 1.17 1.06 0.77 0.55 0.53 0.69 0.83 0.78 0.76 0.84 0.90 0.82 0.73 0.73 0.71 0.62 0.53 0.47 0.45 0.43 0.37 0.31 0.29 0.28 0.26 0.28 0.30 0.32 0.32 0.32", "LAK, whole hole": "0.00 0.00 0.00 0.00 0.03 0.15 0.25 0.33 0.62 0.91 1.06 1.01 0.85 0.62 0.49 0.44 0.50 0.64 0.68 0.63 0.64 0.66 0.64 0.57 0.55 0.53 0.46 0.40 0.37 0.35 0.34 0.31 0.28 0.25 0.24 0.23 0.24 0.26 0.28 0.30 0.30"}, "peaks_in_eV_(and_Mb)": {"r²SCAN, whole hole": "533.1 (1.11), 536.8 (0.73), 538.5 (0.71)", "r²SCAN, half a hole": "533.5 (1.17), 536.6 (0.83), 538.4 (0.90)", "LAK, whole hole": "533.1 (1.07), 536.8 (0.68)"}, "edge_eV": {"r²SCAN, whole hole": 531.14, "r²SCAN, half a hole": 530.94, "LAK, whole hole": 530.95}, "mean_energy_eV": {"r²SCAN, whole hole": 537.84, "r²SCAN, half a hole": 537.89, "LAK, whole hole": 537.79}}, "change_from_the_perfect_film_eV": {"edge": {"r²SCAN, whole hole": -0.66, "r²SCAN, half a hole": -0.71, "LAK, whole hole": -0.77}, "mean energy": {"r²SCAN, whole hole": -0.34, "r²SCAN, half a hole": -0.48, "LAK, whole hole": -0.38}}, "run_times": ["r²SCAN ground state, with core levels and field gradients, in VASP, 2 runs (167 to 168 atoms): 640 to 690 s each on 16 vCPUs (AMD EPYC).", "r²SCAN single point with a core hole, and its absorption at that density, in VASP, 2 runs (167 to 168 atoms): 2,203 to 2,791 s each on 16 vCPUs (AMD EPYC).", "r²SCAN single point with half a core hole, and its absorption at that density, in VASP, 2 runs (167 to 168 atoms): 3,175 to 3,243 s each on 16 vCPUs (AMD EPYC, Intel Xeon).", "LAK single point with a core hole, and its absorption at that density, in VASP, 2 runs (167 to 168 atoms): 1,483 to 3,220 s each on 16 vCPUs (AMD EPYC).", "LAK ground state, with core levels and field gradients, in VASP, 2 runs (167 to 168 atoms): 721 to 741 s each on 16 vCPUs (Intel Xeon)."]}